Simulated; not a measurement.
{"formula": "Ag3Bi3SnS8", "space_group": "R-3m", "property": "large polarons", "method": {"name": "r²SCAN, by Fröhlich's model and Feynman's solution of it, from the band masses, the Born charges and the vibrations at Γ", "program": "dft", "known_error": "In our tests on six simple semiconductors and halides, the electrons' coupling lay within 20% of the value that follows from measurements in five (listed by Devreese, arXiv:cond-mat/0004497) and was half of it in CuCl (whose measured phonon we took from memory), and holes, edges of d or f bands and compounds of Pb, Bi or Po weren't tested."}, "notes": ["Spin–orbit coupling is left out. Where an edge is made of the levels of Bi or Sn, other than s levels, it can change that carrier's mass severalfold, and the other values change with the mass.", "Masses are in electron masses, at the polar phonons' energy from each band edge, and α is the Fröhlich coupling. The model leaves out short-range forces, which can trap a carrier whatever its α.", "Here k is in the reciprocal vectors of the cell that is given.", "The remaining notes are on the crystal's structure and ground state.", "r²SCAN puts Cu's and Ag's filled d levels too high, so such a compound's gap is typically 0.6 to 1.1 eV too narrow, and can close.", "With spin–orbit coupling a gap in r²SCAN is usually too narrow, so it needn't be nearer the real one than the gap without."], "caution": "Some of these results are doubtful; see the notes after them.", "values": {"electron_frohlich_coupling": 1.26, "electron_polaron_binding_meV": 32, "electron_polaron_mass_m_e": 0.91, "hole_frohlich_coupling": 0.954, "hole_polaron_binding_meV": 25, "hole_polaron_mass_m_e": 0.43, "mean_longitudinal_polar_phonon_meV": 26}, "structure": {"cell": {"a": 7.962, "c": 19.09}, "sites": [["Ag", "9d", 0.5, 0, 0.5], ["Bi", "9e", 0.5, 0, 0], ["Sn", "3a", 0, 0, 0], ["S", "6c", 0, 0, 0.2481], ["S", "18h", 0.1522, 0.8478, 0.0801]], "relaxed_in": "r²SCAN", "starting_structure": "a calculated one from the Alexandria database"}, "ground_state": {"method": "r²SCAN", "program": "dft", "energy_above_hull_meV_per_atom": 8, "magnetic_order": "none"}, "notes_on_the_results": {"notes": ["ε∞ is 12.52 and ε₀ is 58.6, and 1/ε∞ − 1/ε₀, as a mean over directions, is 0.0609. The longitudinal polar modes that screen most lie between 18 and 33 meV.", "Electrons, at Γ: the conductivity mass is 0.70, and α uses ⟨√m⟩² = 0.77. Summed over the polar modes, α is 1.26, and with a mean phonon of 25 meV the length √(ħ/2mω) is 14.0 Å. The polaron is bound by 32.2 meV, and its mass is 0.91. With the band's anisotropy, the coupling is taken to add to the polaron's mass as α = 1.43 would in a round band. By direction and band, the masses run from about 0.51 to 2.1 or more, so one mass stands for them only roughly.", "Holes, at the zone-boundary point k = (0, 0.5, 1): the conductivity mass is 0.34, and α uses ⟨√m⟩² = 0.44. Summed over the polar modes, α is 0.95, and with a mean phonon of 25 meV the length √(ħ/2mω) is 18.4 Å. The polaron is bound by 24.5 meV, and its mass is 0.43. With the band's anisotropy, the coupling is taken to add to the polaron's mass as α = 1.27 would in a round band. By direction and band, the masses run from about 0.15 to 1.0 or more, so one mass stands for them only roughly.", "With so narrow a calculated gap, ε∞ and a light band's mass can be far off, and the polarons' values with them."]}, "run_times": {"this_property": ["r²SCAN DFPT Γ-point phonons, permittivity and Born charges with their ground state (15 atoms, 4×4×4 k-mesh, further k-points of its own for the field's response): 3.3 min on 16 vCPUs (Intel Xeon).", "r²SCAN single point with band energies, 2 runs (15 atoms, 4×4×4 k-mesh): 10 s (bands at 56 k-points) and 19 s (bands at 105 k-points) on 16 vCPUs (Intel Xeon).", "Together these used 60 vCPU-minutes."]}}